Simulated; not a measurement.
{"formula": "CaMn3Ga4O12", "space_group": "Im-3", "property": "magnetic ordering temperature, exchange couplings and magnons", "method": {"name": "r²SCAN linear response, with a classical Monte Carlo", "program": "The DFT code and UppASD 6.0.2"}, "notes": ["The spins are turned slightly, with all the electrons free to relax, and the energy is mapped on E = −Σ J e·e over pairs of unit vectors, so a positive J favours parallel spins.", "The response leaves out the U with which the crystal was relaxed.", "The Curie–Weiss temperature is much rougher than an ordering temperature, and can have the wrong sign where couplings compete.", "A coupling's neighbours are the number of such pairs that an atom of its first site has, on average.", "The remaining notes are on the crystal's structure and ground state.", "r²SCAN+U can choose the wrong magnetic order, or give one to a crystal that really has none."], "caution": "Some of these results are doubtful; see the notes after them.", "values": {"curie_temperature_K": 106, "mean_field_temperature_K": 145, "curie_weiss_temperature_K": 145, "model_keeps_the_order": true, "magnon_bandwidth_meV": 42, "spin_wave_stiffness_meV_Å2": 65, "exchange_stiffness_pJ_per_m": 1.4, "mean_spins_with_what_they_induce_μB": {"Mn": 3.67}, "chief_couplings": [{"pair": "Mn–Mn", "distance_Å": 3.68, "neighbours": 4, "J_meV": 7.56}, {"pair": "Mn–Mn", "distance_Å": 5.21, "neighbours": 8, "J_meV": 0.44}, {"pair": "Mn–Mn", "distance_Å": 6.38, "neighbours": 8, "J_meV": 0.71}, {"pair": "Mn–Mn", "distance_Å": 7.36, "neighbours": 4, "J_meV": -1.19}, {"pair": "Mn–Mn", "distance_Å": 7.36, "neighbours": 2, "J_meV": 0.02}, {"pair": "Mn–Mn", "distance_Å": 8.23, "neighbours": 8, "J_meV": 0.26}, {"pair": "Mn–Mn", "distance_Å": 8.23, "neighbours": 8, "J_meV": 0.01}]}, "structure": {"cell": {"a": 7.363}, "sites": [["Ca", "2a", 0, 0, 0], ["Mn", "6b", 0, 0.5, 0.5], ["Ga", "8c", 0.25, 0.25, 0.25], ["O", "24g", 0, 0.1775, 0.3114]], "relaxed_in": "r²SCAN+U (U = 1.7 eV on Mn)", "starting_structure": "a calculated one from the Alexandria database"}, "ground_state": {"method": "r²SCAN+U", "program": "dft", "energy_above_hull_meV_per_atom": 97, "magnetic_order": "ferromagnetic"}, "notes_on_the_results": {"notes": ["An oxide or a halide without a gap is often a false metal, whose couplings can be far from the real crystal's.", "In this calculation it is a metal.", "All of one atom's couplings add up to: Mn +37.5 meV. The model fades them out between 12 and 24 Å, and each sum is of the faded ones, though the chief couplings are given whole.", "In the model this order is stable against every small turn, so no spiral, canting or other order lies lower.", "The magnons are from linear spin-wave theory without anisotropy. The higher magnons would be broadened by the electrons' spin flips.", "The response is on a k-mesh of 512 points, with a smearing of 0.1 eV.", "A metal's distant couplings converge slowly. In our test on 142 metals of up to 16 atoms, by the force theorem, a k-mesh 1.5 times as fine, with the couplings faded out by 36 Å, changed the mean-field temperature by a median 1%. It changed those stiffnesses and magnon speeds that we would give as values by a median 3%, and one in ten by over 14%, and it reversed the order's stability against small turns in 9 of the metals.", "The remaining notes are on the crystal's structure and ground state.", "The ground state's Fermi level lies about 0.2 eV below a gap of about 2.7 eV, with 1 hole between them for every 20 atoms. A functional without exact exchange, or a high symmetry, can spread out a carrier that the real crystal traps.", "The crystal comes out as a metal with its U, which suits insulators: a U favours moments, and an order of charges or orbitals that would open a gap can be missed."]}, "run_times": {"this_property": ["r²SCAN single point (20 atoms, 5×5×5 k-mesh, spin-polarised, light settings): 35 s on 4 vCPUs (Intel Xeon).", "r²SCAN single point with exchange couplings (20 atoms, 8×8×8 k-mesh, spin-polarised): 24 min on 4 vCPUs (Intel Xeon).", "UppASD, classical Heisenberg Monte Carlo temperature scan with the model's ground state and spin waves (3 spins and 1,329 couplings per cell, supercells of some thousands of spins): 2.6 min on 2 vCPUs (AMD EPYC).", "Together these used 1.8 vCPU-hours."]}}